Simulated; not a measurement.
{"material": "amorphous Si₇₁Na₁₉Al₁₀ oxide", "family": "silicate glasses and oxynitrides", "design": {"base": "Si", "second": "Na", "second_percent": 19, "third": "Al", "third_percent": 10, "fourth": null, "fourth_percent": 0, "nitrogen": 0}, "nominal_atomic_percent": {"Al": 3.75, "Na": 7.13, "O": 62.48, "Si": 26.64}, "method": "One cell of this glass, which learned potentials quenched from the melt and DFT then relaxed. One cell's values scatter about the glass's. Springs kept the hot anions from pairing. So fast a quench leaves more disorder than a real glass has, and the composition may really crystallise or unmix. VASP then calculated the cells in r²SCAN+rVV10 at one k-point, without spin. A learned potential proposes how the ions follow a strain or a field, and directions in which it slides are pinned. That can leave one cell's modulus a fifth too high. The moduli are Voigt's averages, an upper bound. Neighbours are counted within 1.32 times the cation's usual distance to its three nearest anions, and their means are over the cations. The mean bond length averages each kind of bond's median. The formation energy is from the elements' crystals and molecules, with no correction. The electrons' responses are plain r²SCAN's. The spectrum is of independent electrons on a finer mesh, with the empty bands raised by HSE06's shift. Tauc's line is fitted where α is 30,000 to 200,000 per cm, and no gap is given where it ends well below the cells' lowest transitions. The index is at 633 nm, from ε∞ in a finite field, with that spectrum's dispersion.", "check_against_measurements": {"summary": "Against measurements on dense films and bulk glasses of oxides and oxynitrides, this method's mean error, and its root-mean-square error in a change, were: density 1% low and 5% (45 cases); Young's modulus 18% low and 21% (29 cases); index 1% high and 3% (34 cases); dielectric constant κ 3% low and 37% (76 cases); Tauc gap 13% low and 23% (31 cases, and 1 with no value). Over amorphous materials of all sorts, they were 1% high and 2% for 50 bond lengths, and 1% high and 13% for 53 coordination numbers. No formation energy or thermal conductivity was compared.", "properties": {"density": {"bar": "met", "least_change_taken_as_resolved": "12%"}, "Young's modulus": {"bar": "missed, with an error in a change of 21% (23% among films), against a bar of 11% and 64% for predicting no change", "least_change_taken_as_resolved": "26%"}, "refractive index": {"bar": "missed, with an error in a change of 4.1% among films, against a bar of 3.5% and 19% for predicting no change", "least_change_taken_as_resolved": "7%"}, "dielectric constant κ": {"bar": "missed, with an error in a change of 37% (45% among films), against a bar of 15% and 90% for predicting no change", "least_change_taken_as_resolved": "57%"}, "Tauc gap": {"bar": "missed, with an error in a change of 23%, against a bar of 9% and 39% for predicting no change", "least_change_taken_as_resolved": "26%"}, "mean bond length": {"bar": "missed, with an error in a change of 2.7% among films, against a bar of 2% and 22% for predicting no change", "least_change_taken_as_resolved": "4%"}, "mean coordination number": {"bar": "missed, with an error in a change of 13% (15% among films), against a bar of 10% and 69% for predicting no change", "least_change_taken_as_resolved": "17%"}}}, "atoms_in_the_cell": {"Al": 4, "Na": 8, "O": 64, "Si": 27}, "density_g_per_cm3": 2.275, "youngs_modulus_gpa": 65.082, "mean_coordination": 4.179, "mean_bond_length_angstrom": 1.82, "formation_energy_ev_per_atom": -2.934, "bulk_modulus_gpa": 38.343, "shear_modulus_gpa": 26.736, "failures": [], "structure_from_the_learned_potential": {"cubic_cell_side_angstrom": 11.515, "positions_angstrom": {"Al": [[8.279, 3.362, 2.869], [3.114, 4.596, 10.339], [1.205, 2.928, 4.97], [5.459, 5.293, 0.453]], "Na": [[4.895, 2.917, 5.302], [7.839, 3.818, 11.08], [11.116, 2.073, 2.24], [4.381, 7.865, 1.257], [1.311, 8.497, 4.444], [2.261, 4.316, 1.743], [4.036, 9.117, 5.666], [2.331, 7.075, 7.754]], "O": [[6.647, 8.671, 6.558], [5.552, 1.141, 1.167], [10.93, 8.705, 2.563], [2.462, 0.342, 10.945], [7.266, 3.919, 6.185], [10.664, 7.857, 9.444], [9.683, 3.924, 3.793], [6.585, 2.824, 3.153], [6.611, 9.999, 8.839], [1.394, 3.64, 6.532], [2.448, 4.914, 8.689], [1.945, 9.0, 6.541], [2.314, 10.553, 1.488], [7.386, 5.475, 3.98], [6.084, 6.325, 1.793], [4.38, 0.973, 9.159], [10.464, 7.288, 0.449], [6.816, 6.953, 8.456], [1.141, 0.006, 6.363], [0.368, 10.636, 4.004], [6.556, 5.645, 10.669], [10.875, 3.277, 9.769], [8.129, 0.948, 4.509], [8.937, 9.208, 7.918], [4.895, 10.073, 1.677], [0.799, 4.057, 3.639], [8.21, 4.701, 1.697], [8.606, 7.246, 2.383], [10.603, 5.11, 7.743], [0.008, 1.682, 4.671], [4.362, 7.676, 7.464], [8.513, 3.78, 8.662], [8.696, 6.128, 6.205], [7.559, 11.05, 6.629], [7.17, 11.142, 2.416], [8.614, 1.85, 6.947], [10.079, 11.366, 5.891], [11.096, 5.716, 5.216], [1.869, 1.494, 1.994], [11.506, 9.894, 8.082], [6.271, 2.51, 8.166], [5.85, 3.646, 0.764], [3.762, 2.918, 7.457], [1.634, 2.416, 8.956], [8.288, 7.663, 10.533], [1.684, 3.874, 11.118], [4.269, 10.136, 10.17], [3.779, 5.613, 0.113], [10.977, 6.08, 2.672], [9.576, 10.895, 2.981], [0.003, 11.164, 1.328], [2.729, 2.241, 4.518], [3.299, 8.982, 3.434], [0.464, 1.566, 11.428], [10.771, 7.623, 6.884], [8.838, 1.818, 2.165], [9.681, 5.495, 10.196], [2.415, 10.821, 8.495], [5.8, 8.186, 10.628], [4.06, 2.771, 2.493], [3.773, 0.173, 3.367], [6.038, 6.181, 6.071], [6.609, 10.636, 11.351], [4.444, 3.52, 9.912]], "Si": [[6.049, 11.13, 1.271], [4.725, 2.49, 8.734], [0.02, 0.185, 5.23], [1.429, 10.245, 7.354], [6.85, 7.074, 10.058], [9.986, 4.393, 9.048], [7.373, 5.444, 5.591], [5.825, 9.771, 10.223], [2.249, 3.505, 7.87], [7.536, 5.993, 2.414], [3.489, 10.273, 2.549], [3.328, 11.369, 9.693], [10.196, 7.345, 2.031], [1.465, 0.358, 0.77], [10.452, 8.701, 8.072], [8.411, 0.479, 2.971], [7.459, 9.705, 7.5], [5.575, 2.589, 1.905], [10.946, 4.908, 3.808], [5.852, 7.358, 7.198], [0.815, 2.725, 10.358], [11.033, 10.342, 2.624], [10.274, 6.132, 6.524], [8.628, 0.544, 5.987], [9.779, 7.08, 10.534], [3.067, 1.602, 3.092], [7.654, 3.017, 7.501]]}}, "structure_relaxed_by_dft": {"cubic_cell_side_angstrom": 11.482, "positions_angstrom": {"Al": [[8.268, 3.351, 2.847], [3.089, 4.584, 10.321], [1.203, 2.921, 4.961], [5.449, 5.256, 0.431]], "Na": [[4.885, 2.967, 5.278], [7.824, 3.764, 11.039], [11.092, 2.086, 2.233], [4.343, 7.8, 1.222], [1.263, 8.455, 4.474], [2.282, 4.297, 1.748], [4.002, 9.071, 5.66], [2.3, 7.064, 7.794]], "O": [[6.6, 8.639, 6.521], [5.528, 1.101, 1.169], [10.917, 8.673, 2.59], [2.507, 0.42, 10.954], [7.276, 3.898, 6.138], [10.625, 7.839, 9.385], [9.673, 3.91, 3.769], [6.58, 2.805, 3.139], [6.564, 9.969, 8.805], [1.363, 3.646, 6.515], [2.412, 4.912, 8.68], [1.931, 8.985, 6.561], [2.317, 10.509, 1.468], [7.365, 5.448, 3.939], [6.077, 6.303, 1.753], [4.383, 0.971, 9.101], [10.45, 7.324, 0.433], [6.814, 6.911, 8.405], [1.155, 0.04, 6.366], [0.395, 10.605, 4.014], [6.546, 5.591, 10.611], [10.843, 3.275, 9.726], [8.127, 0.978, 4.503], [8.883, 9.187, 7.888], [4.884, 9.999, 1.704], [0.827, 4.049, 3.625], [8.209, 4.681, 1.664], [8.595, 7.23, 2.367], [10.576, 5.139, 7.715], [0.001, 1.684, 4.652], [4.333, 7.615, 7.451], [8.488, 3.801, 8.628], [8.671, 6.132, 6.156], [7.521, 11.026, 6.595], [7.152, 11.096, 2.44], [8.612, 1.838, 6.956], [10.059, 11.319, 5.882], [11.079, 5.726, 5.177], [1.852, 1.486, 2.019], [11.442, 9.912, 8.06], [6.253, 2.527, 8.126], [5.83, 3.611, 0.752], [3.745, 2.938, 7.422], [1.629, 2.405, 8.928], [8.248, 7.645, 10.505], [1.665, 3.858, 11.1], [4.254, 10.125, 10.176], [3.767, 5.599, 0.116], [10.964, 6.047, 2.623], [9.562, 10.864, 3.0], [0.015, 11.122, 1.338], [2.726, 2.219, 4.541], [3.247, 8.922, 3.444], [0.447, 1.545, 11.39], [10.726, 7.649, 6.819], [8.82, 1.805, 2.138], [9.668, 5.493, 10.181], [2.379, 10.804, 8.529], [5.752, 8.128, 10.566], [4.053, 2.743, 2.505], [3.749, 0.142, 3.374], [6.01, 6.143, 6.028], [6.607, 10.551, 11.343], [4.416, 3.512, 9.885]], "Si": [[6.036, 11.058, 1.291], [4.71, 2.498, 8.695], [0.031, 0.191, 5.229], [1.417, 10.243, 7.363], [6.826, 7.029, 10.01], [9.964, 4.407, 9.017], [7.358, 5.424, 5.548], [5.801, 9.722, 10.198], [2.229, 3.509, 7.847], [7.529, 5.973, 2.379], [3.465, 10.209, 2.554], [3.327, 11.366, 9.691], [10.185, 7.331, 2.017], [1.467, 0.366, 0.78], [10.405, 8.704, 8.028], [8.396, 0.48, 2.971], [7.409, 9.68, 7.462], [5.562, 2.556, 1.899], [10.936, 4.897, 3.778], [5.825, 7.314, 7.162], [0.801, 2.712, 10.327], [11.017, 10.31, 2.64], [10.248, 6.144, 6.481], [8.614, 0.546, 5.978], [9.75, 7.083, 10.497], [3.058, 1.58, 3.112], [7.645, 3.018, 7.473]]}}, "run_times": ["melt and quench on the learned potential PET-MAD-S 1.6, 6 runs (97 to 103 atoms): 6,560 to 7,535 s each on 4 vCPUs (AMD EPYC).", "r²SCAN+rVV10 relaxation in VASP, 6 runs (97 to 103 atoms): 389 to 2,500 s each on 16 vCPUs (AMD EPYC, Intel Xeon).", "r²SCAN response to a field in VASP, 4 runs (99 to 103 atoms): 1,101 to 1,928 s each on 16 vCPUs (AMD EPYC).", "r²SCAN response to a field in VASP (again, by damped steps, as the Born charges had missed their sum rule), 3 runs (99 to 101 atoms): 1,302 to 2,018 s each on 16 vCPUs (AMD EPYC, Intel Xeon).", "r²SCAN+rVV10 force constants in VASP, 4 runs (99 to 103 atoms): 802 to 1,785 s each on 16 vCPUs (AMD EPYC, Intel Xeon).", "r²SCAN+rVV10 elastic constants in VASP, 6 runs (97 to 103 atoms): 1,304 to 3,002 s each on 16 vCPUs (AMD EPYC, Intel Xeon).", "HSE06 levels in VASP, 4 runs (99 to 103 atoms): 136 to 194 s each on 16 vCPUs (AMD EPYC, Intel Xeon).", "r²SCAN optical spectrum in VASP, 4 runs (99 to 103 atoms): 485 to 840 s each on 16 vCPUs (AMD EPYC)."]}